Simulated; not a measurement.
{"formula": "Be2(BO3)(OH)", "space_group": "Pbca", "property": "relaxed structure and ground state", "method": {"name": "r²SCAN+rVV10", "program": "dft", "in_general": "The crystal is relaxed with density functional theory in a plane-wave PAW code, using r²SCAN+rVV10, with spin. That is r²SCAN, a meta-GGA functional, with the nonlocal rVV10 term for dispersion forces. DFT starts from a learned potential's guess (PET-MAD or PET-OMat) where that lies near the starting structure, and from the starting structure too where the guess goes far. A few collinear magnetic orders are tried wherever a moment survives, and the relaxation keeps the starting symmetry unless such an order lowers it. All this is at 0 K, for perfectly ordered crystals, without zero-point energy, spin–orbit coupling or a Hubbard U."}, "values": {"volume_Å3_per_atom": 8.07, "density_g_per_cm3": 2.41, "formation_energy_eV_per_atom": -2.567, "cohesive_energy_eV_per_atom": 6.04, "band_gap_eV": 6.52, "least_direct_gap_eV": 6.52, "magnetic_order": "none"}, "structure": {"cell": {"a": 4.42, "b": 9.687, "c": 12.059}, "sites": [["Be", "8c", 0.2226, 0.2342, 0.068], ["Be", "8c", 0.2407, -0.0017, 0.1889], ["H", "8c", 0.0369, 0.1901, 0.7254], ["B", "8c", 0.2271, 0.1028, 0.3946], ["O", "8c", 0.0824, 0.5963, 0.1011], ["O", "8c", 0.1169, 0.6853, 0.4671], ["O", "8c", 0.1178, 0.534, 0.313], ["O", "8c", 0.2047, 0.1663, 0.6764]], "relaxed_in": "r²SCAN+rVV10", "starting_structure": "a calculated one from the Materials Project", "before_relaxation": {"space_group": "Pbca", "cell": {"a": 4.431, "b": 9.731, "c": 12.124}, "sites": [["Be", "8c", 0.222, 0.2354, 0.068], ["Be", "8c", 0.2397, 0.0004, 0.1893], ["H", "8c", 0.0369, 0.1876, 0.7247], ["B", "8c", 0.2262, 0.1046, 0.3938], ["O", "8c", 0.0829, 0.5985, 0.1021], ["O", "8c", 0.118, 0.6865, 0.4662], ["O", "8c", 0.1188, 0.5357, 0.3127], ["O", "8c", 0.2042, 0.1638, 0.6757]]}}, "notes_on_the_results": {"notes": ["Relaxed Be₂(BO₃)(OH): space group Pbca, 64 atoms in the primitive cell, 8.07 Å³ per atom, 2.41 g/cm³", "Neighbours: Be1 and Be2 have 4 O at 1.61 to 1.66 Å [BeO₄ tetrahedron, angles 104 to 116°]. H has 1 O at 0.98 Å, and faces 1 O at 1.90 Å (O–H···O 159°). B has 3 O at 1.37 Å. O1, O2 and O3 have 1 B at 1.37 Å and 2 Be at 1.61 to 1.66 Å. O4 has 1 H at 0.98 Å and 2 Be at 1.62 and 1.63 Å (Be–O–Be 131°). The shortest Be–Be distance is 2.66 Å.", "Formation energy: −2.567 eV per atom, from hcp Be (space group P6_3/mmc), H₂ molecules, α-rhombohedral B (space group R-3m) and O₂ molecules.", "Magnetism: no moments survive from a start with parallel spins.", "Band gap (r²SCAN+rVV10): 6.52 eV, direct, at Γ."]}, "run_times": {"this_calculation": ["The learned potential PET-MAD, first guess at the structure, which DFT may not use (64 atoms): 17 s on 4 vCPUs (AMD EPYC).", "r²SCAN+rVV10 single point, 2 runs (64 atoms): 14 s (84 k-points) and 46 s (20 k-points, spin-polarised) on 16 vCPUs.", "r²SCAN+rVV10 relaxation (64 atoms, 20 k-points, 6 steps): 15 s on 16 vCPUs (AMD EPYC).", "r²SCAN+rVV10 single point with band energies, 2 runs (64 atoms, 20 k-points): 6 s (bands at 4 k-points) and 18 s (bands at 54 k-points) on 16 vCPUs (AMD EPYC).", "Together these used 28 vCPU-minutes."]}}